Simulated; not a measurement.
{"formula": "Ge2SbS3", "space_group": "P2_1/m", "property": "orbital make-up of the electronic states", "method": {"name": "r²SCAN+rVV10, with Löwdin's projections of the states", "program": "our DFT code", "known_error": "In our tests on 61 crystals, our DFT code and VASP agreed within 0.05 eV on a centre and 1 point on a share nine times in ten, but another choice of orbitals often changes a share by 10 to 60% of itself, and typically moves a centre by 0.1 eV, or by 0.3 for an early metal's d and 0.7 for a metal's p."}, "notes": ["Our DFT code projects the states on free atoms' orbitals, made orthogonal by Löwdin's method, and our own script averages over energy, so counts and shares are approximate.", "A shell's centre is the mean energy of the middle 80% of its filled states, over all its element's atoms, and its marks are the means around their 10% and 90% points. Its count includes its share of the bonds, so a formally empty shell has one too.", "Energies are from the Fermi level, and states are counted down to −17 eV. A shell may have gaps between its marks, so its centre is a mean and needn't be a level. Weight in a distant band can pull a mark far out, and the centre too.", "Densities of states are of both spins, and are converged to about 5%, except beside narrow peaks and in dips. Those at the Fermi level are averaged over about 0.1 eV, so beside a steep edge they take in its tail.", "The rest of the states lies in shells that aren't named, such as most elements' outer s, or in no orbital, as between the atoms.", "These states are calculated without spin–orbit coupling, which would split Sb 5p."], "values": {"filled_shells": {"Ge 4s": {"electrons_per_atom": 1.6, "centre_eV": -7.92, "lower_mark_eV": -13.6, "upper_mark_eV": -1.6}, "Ge 4p": {"electrons_per_atom": 2.2, "centre_eV": null, "lower_mark_eV": null, "upper_mark_eV": -1.6}, "Sb 5s": {"electrons_per_atom": 1.8, "centre_eV": -9.04, "lower_mark_eV": -13.4, "upper_mark_eV": -2.8}, "Sb 5p": {"electrons_per_atom": 2.7, "centre_eV": null, "lower_mark_eV": null, "upper_mark_eV": -0.8}, "S 3p": {"electrons_per_atom": 4.4, "centre_eV": -3.6, "lower_mark_eV": -7.3, "upper_mark_eV": -1.5}}, "states_at_the_fermi_level_per_eV_per_atom": 0.21, "mean_states_per_eV_per_atom_in_ranges_from_the_fermi_level": {"−1.5 to 0 eV": 0.26, "−0.3 to 0 eV": 0.2, "0 to 0.3 eV": 0.16, "0 to 1.5 eV": 0.21}, "shares_at_the_fermi_level_percent": {"S 3p": 40, "Sb 5p": 24, "Ge 4s": 17, "Ge 4p": 14, "Sb 5s": 1, "the rest": 4}, "states_at_the_fermi_level_per_eV_per_atom_of_its_element": {"Ge 4s": 0.11, "Ge 4p": 0.088, "Sb 5s": 0.019, "Sb 5p": 0.31, "S 3p": 0.17}}, "structure": {"cell": {"a": 7.527, "b": 3.557, "c": 10.541, "beta": 89.38}, "sites": [["Ge", "2e", 0.0119, 0.25, 0.3651], ["Ge", "2e", 0.3509, 0.25, 0.0454], ["Sb", "2e", 0.2534, 0.25, 0.7843], ["S", "2e", 0.522, 0.25, 0.2599], ["S", "2e", 0.8292, 0.25, 0.8974], ["S", "2e", 0.8137, 0.25, 0.5449]], "relaxed_in": "r²SCAN+rVV10", "starting_structure": "a calculated one from the Alexandria database"}, "ground_state": {"method": "r²SCAN+rVV10", "program": "our DFT code", "energy_above_hull_meV_per_atom": 120, "magnetic_order": "none"}, "notes_on_the_results": {"notes": ["Part of Ge 4p lies far down, among the s bands, which pull its lower mark down to −13.5 eV, and can pull its centre too, which comes out at −5.19 eV, so neither is given as a value.", "Part of Sb 5p lies far down, among the s bands, which pull its lower mark down to −10.9 eV, and can pull its centre too, which comes out at −4.15 eV, so neither is given as a value.", "Within 1.5 eV of the Fermi level the density of states, per eV and atom and averaged over about 0.1 eV, is highest (0.48) at the lower end of that range. Within 1.5 eV of the Fermi level it is lowest (0.075) at +0.60 eV."]}, "run_times": {"this_property": ["Our DFT code, r²SCAN+rVV10 single point with density of states (12 atoms, 200 k-points, 1,134-point k-mesh for the density of states): 40 s on 16 vCPUs (AMD EPYC)."]}}